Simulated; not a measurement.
{"formula": "CaMg2Au6", "space_group": "Immm", "property": "relaxed structure and formation energy", "method": {"name": "r²SCAN", "program": "dft", "known_error": "On alloys and other crystals with few anions or none in our tests, it missed measured formation enthalpies by 0.05 eV per atom and volumes by 1.5% on average. Its competing phases and elements may have used any of our builds. Put on one zero, their energies agreed within 0.13 meV per atom in nine of ten, but about one magnetic run in fifty ended in another state."}, "notes": ["A learned potential took the relaxation's first steps, and DFT finished it. No distortion of lower symmetry was looked for, except any that an order of spins or orbitals brings, so the crystal may be unstable against one.", "The values with spin–orbit coupling rest on a further run, with no atom moved. All the others leave it out.", "The hull is built from a list of measured and predicted phases of these elements, in the same method. Most of those were relaxed by a learned potential and then loosely by DFT, which in a few left the potential's cell as it was.", "In our tests the cohesive energies of 22 transition metals missed by 0.4 eV per atom on average, and a compound carries its elements' errors in proportion.", "The states at the Fermi level are averaged over about 0.1 eV.", "A label such as Au1 counts that element's sites, in the structure's order.", "The formation energy is relative to fcc Ca, hcp Mg and fcc Au.", "Our list of phases has no other structure of this formula, so none was compared."], "structure": {"cell": {"a": 3.378, "b": 7.633, "c": 13.977}, "sites": [["Ca", "2a", 0, 0, 0], ["Mg", "4j", 0.5, 0, 0.3571], ["Au", "4h", 0, 0.1754, 0.5], ["Au", "8l", 0, 0.3171, 0.3223]], "relaxed_in": "r²SCAN", "before_relaxation": {"source": "a calculated one from the Alexandria database", "space_group": "Immm", "cell": {"a": 3.324, "b": 7.705, "c": 14.331}, "sites": [["Ca", "2a", 0, 0, 0], ["Mg", "4j", 0.5, 0, 0.355], ["Au", "4h", 0, 0.1757, 0.5], ["Au", "8l", 0, 0.3161, 0.3232]]}}, "values": {"formation_energy_eV_per_atom": -0.488, "energy_above_hull_meV_per_atom": 93, "cohesive_energy_eV_per_atom": 3.38, "band_gap_eV": 0.0, "states_at_fermi_level_per_eV_per_atom": 0.33, "unenhanced_sommerfeld_coefficient_mJ_per_K2_per_mol_of_atoms": 0.78, "density_g_per_cm3": 11.71, "volume_Å3_per_atom": 20.02, "magnetic_order": "none", "formation_energy_with_spin_orbit_eV_per_atom": -0.489, "band_gap_with_spin_orbit_eV": 0.0, "states_at_fermi_level_with_spin_orbit_per_eV_per_atom": 0.35, "dimensions_of_bonding": 3, "is_polar": false, "nearest_neighbours_Å": {"Au–Au": 2.68, "Mg–Au": 2.87, "Ca–Au": 3.0}, "neighbours": {"Ca": "12 Au (4 at 3.00 and 8 at 3.31 Å) and 2 Ca at 3.38 Å", "Mg": "10 Au (2 at 2.87, 4 at 2.94 and 4 at 2.99 Å) and 2 Mg at 3.38 Å", "Au1": "5 Au (1 at 2.68, 2 at 2.71 and 2 at 3.38 Å), 4 Mg at 2.94 Å and 2 Ca at 3.00 Å", "Au2": "6 Au (4 at 2.71 to 2.83 and 2 at 3.38 Å), 3 Mg (1 at 2.87 and 2 at 2.99 Å) and 2 Ca at 3.31 Å"}, "lowest_mixture_of_other_formulas": [{"formula": "CaMgAu5", "space_group": "I-4m2", "share_of_atoms": 0.467, "formation_energy_eV_per_atom": -0.572, "structure_is_from": "our own calculations"}, {"formula": "Ca2Mg3Au9", "space_group": "C222", "share_of_atoms": 0.311, "formation_energy_eV_per_atom": -0.629, "structure_is_by_analogy": true}, {"formula": "Mg2Au3", "space_group": "I4/mmm", "share_of_atoms": 0.222, "formation_energy_eV_per_atom": -0.533, "structure_is_from": "Alexandria"}], "energy_above_that_mixture_meV_per_atom": 93}, "notes_on_the_results": {"notes": ["No lower state came from starting with parallel spins."]}, "run_times": {"relaxation_and_ground_state": ["The learned potential PET-MAD, first guess at the structure, which DFT may not use (9 atoms): 10 s on 4 vCPUs (AMD EPYC).", "r²SCAN single point, 5 runs (9 atoms): from 11 s (192 k-points, light settings) to 29 s (540 k-points) on 4 vCPUs (Intel Xeon), summing to 93 s.", "r²SCAN relaxation (9 atoms, 225 k-points, 5 steps): 11 s on 16 vCPUs (Intel Xeon).", "r²SCAN single point with band energies (9 atoms, 225 k-points, bands at 210 k-points): 22 s on 16 vCPUs (Intel Xeon).", "r²SCAN single point with density of states (9 atoms, 135 k-points, 1,080-point k-mesh for the density of states): 6 s on 16 vCPUs (AMD EPYC).", "r²SCAN+SOC single point with density of states (9 atoms, 135 k-points, 1,080-point k-mesh for the density of states): 36 s on 16 vCPUs (Intel Xeon).", "Together these used 27 vCPU-minutes."]}}